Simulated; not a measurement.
{"formula": "Ti8Al4CN3", "space_group": "P-3m1", "property": "surface energy and work function", "of": {"face": "(1 0 -1 0)", "termination": "2 Al (out of Ti4Al2), with 4 Ti (out of Ti4Al2) at 0.86 Å and CN3 at 1.73 Å beneath it as cut"}, "method": {"name": "r²SCAN on a slab", "program": "dft", "known_error": "In our r²SCAN tests, work functions were 0.2 eV too low on average and up to 0.7 (37 faces of 16 crystals), and five elements' mean surface energies within 21% of measurement; compounds' are untested."}, "notes": ["The surface stress is rough: in our test on one face of a metal, it went from 0.8 to 1.9 N/m with the mesh and the thickness.", "The cut isn't flat, but goes round some atoms.", "The cut breaks 29.4 Ti–Ti (2.89 to 3.00 Å), 9.8 Al–Al (3.00 Å), 9.8 Ti–Al (2.82 to 2.87 Å), 7.3 Ti–N (2.08 Å) and 2.4 Ti–C (2.09 Å) bonds per nm², for the two new faces together.", "The slab is bare and stoichiometric. A learned potential (PET-OMat) chose its cut and starting positions, from which r²SCAN relaxed it. A reconstruction may have been missed, and no other thickness was tried."], "structure": {"cell": {"a": 2.997, "c": 27.257}, "sites": [["Ti", "2d", "1/3", "2/3", 0.0428], ["Ti", "2d", "1/3", "2/3", 0.2089], ["Ti", "2d", "1/3", "2/3", 0.5425], ["Ti", "2d", "1/3", "2/3", 0.7062], ["Al", "2d", "1/3", "2/3", 0.3758], ["Al", "2d", "1/3", "2/3", 0.8734], ["C", "1a", 0, 0, 0], ["N", "1b", 0, 0, 0.5], ["N", "2c", 0, 0, 0.2512]], "relaxed_in": "r²SCAN", "starting_structure": "a calculated one from the Materials Project", "slab": {"atoms": 64, "thickness_A": 10.4, "surface_cell": {"a": 3.0, "b": 27.26, "gamma": 90.0}}}, "values": {"surface_energy_J_per_m2": 1.91, "work_function_eV": 4.0, "tensile_surface_stress_averaged_over_directions_N_per_m": 1.5, "outer_atoms_move_out_from_slab_middle_A": {"Al": -0.26}}, "ground_state": {"method": "r²SCAN", "program": "dft", "energy_above_hull_meV_per_atom": 3, "magnetic_order": "none"}, "run_times": {"this_property": ["The learned potential PET-OMat, first guess at the structure, which DFT may not use (16 atoms): 7 s on 4 vCPUs (Intel Xeon).", "The learned potential PET-OMat, screening and relaxations of candidate slabs, 3 runs (at most 112 atoms): from 67 s (1 face) to 4.6 min (16 faces) on 16 vCPUs (AMD EPYC), summing to 6.9 min.", "r²SCAN relaxation in a fixed cell, 3 runs (cell with vacuum): from 15 s (16 atoms, 169 k-points, 4 steps) to 2.0 min (64 atoms, 26 k-points, 5 steps) on 16 vCPUs, summing to 3.7 min.", "r²SCAN single point, 6 runs: from 13 s (16 atoms, 1,083 k-points) to 3.3 min (64 atoms, 38 k-points, cell with vacuum) on 16 vCPUs (Intel Xeon), summing to 9.6 min.", "Together these used 5.4 vCPU-hours.", "These runs were for 3 cuts of its faces together."]}}